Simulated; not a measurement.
{"formula": "Ti2Co7", "space_group": "Fmmm", "property": "magnetic moments under pressure", "method": {"name": "r²SCAN, from cells of slightly less and more volume with the shape and atoms relaxed, at 0 K", "program": "dft", "known_error": "In our tests of r²SCAN on three strongly magnetic metals, the net moment's fall with pressure was within 12% of the measured one in two of them, but three times too small in YFe₂, and in 29 crystals whose d ln m/d ln V was 1 or more, another meta-GGA found no magnetic order in half, and typically differed by a factor of two in the rest."}, "notes": ["The remaining notes are on the crystal's structure and ground state.", "r²SCAN puts the magnetic metals Cr, Fe and Co too low in energy beside many of their compounds, so one that has been made can seem unstable, most of all where that element is among its competing phases.", "r²SCAN can give a metal moments that are too large, or that the real one lacks, and can choose the wrong order."], "values": {"log_moment_slope_with_log_volume": 0.98, "hydrostatic_bulk_modulus_GPa": 179}, "structure": {"cell": {"a": 4.444, "b": 8.275, "c": 11.731}, "sites": [["Ti", "8i", 0, 0, 0.3625], ["Co", "4a", 0, 0, 0], ["Co", "8e", 0.25, 0.25, 0], ["Co", "16m", 0, 0.1606, 0.1755]], "relaxed_in": "r²SCAN", "starting_structure": "a guess, made by putting other elements into another crystal's structure, and relaxing or resizing it with learned potentials"}, "ground_state": {"method": "r²SCAN", "program": "dft", "energy_above_hull_meV_per_atom": 32, "magnetic_order": "ferrimagnetic"}, "notes_on_the_results": {"notes": ["With 2% less and more volume (steps of 0.02 in ln V), and the shape and atoms relaxed, in the same magnetic order, the pressure changes by +3.75 and −3.40 GPa, which is a bulk modulus of 179 GPa. Each 1% of volume changes a by 0.33%, b by 0.36% and c by 0.31%.", "The integral of the spin density's size, which is 1.63 μB per atom, changes by −1.99% when squeezed and by +1.94% when stretched, so d ln m/d ln V is 0.98. The net moment changes by −0.089 and +0.078 μB per formula unit.", "The remaining notes are on the crystal's structure and ground state.", "The crystal's relaxation began in space group C2/m with 9 atoms in the primitive cell, and ended within 0.03 Å of the higher symmetry of space group Fmmm."]}, "run_times": {"this_property": ["r²SCAN relaxation in a fixed cell, 7 runs (9 atoms, 900 k-points, spin-polarised): from 42 s (1 step) to 1.7 min (4 steps) on 16 vCPUs (Intel Xeon), summing to 8.4 min."]}}